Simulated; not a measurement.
{"formula": "Y2Cr2C3", "space_group": "C2/m", "property": "magnetic moments under pressure", "method": {"name": "r²SCAN, from cells of slightly less and more volume with the shape and atoms relaxed, at 0 K", "program": "dft", "known_error": "In our tests of r²SCAN on three strongly magnetic metals, the net moment's fall with pressure was within 12% of the measured one in two of them, but three times too small in YFe₂, and in 29 crystals whose d ln m/d ln V was 1 or more, another meta-GGA found no magnetic order in half, and typically differed by a factor of two in the rest."}, "notes": ["The remaining notes are on the crystal's structure and ground state.", "r²SCAN can give a metal moments that are too large, or that the real one lacks, and can choose the wrong order."], "values": {"log_moment_slope_with_log_volume": 4.56, "hydrostatic_bulk_modulus_GPa": 154}, "structure": {"cell": {"a": 10.409, "b": 3.398, "c": 5.547, "beta": 105.75}, "sites": [["Y", "4i", 0.3943, 0, 0.6824], ["Cr", "4i", 0.1562, 0, 0.8906], ["C", "2a", 0, 0, 0], ["C", "4i", 0.2874, 0, 0.2276]], "relaxed_in": "r²SCAN", "starting_structure": "a calculated one from the Materials Project"}, "ground_state": {"method": "r²SCAN", "program": "dft", "energy_above_hull_meV_per_atom": 0, "magnetic_order": "antiferromagnetic"}, "notes_on_the_results": {"notes": ["With 2% less and more volume (steps of 0.02 in ln V), and the shape and atoms relaxed, in the same magnetic order, the pressure changes by +3.21 and −2.94 GPa, which is a bulk modulus of 154 GPa. Each 1% of volume changes a by 0.35%, b by 0.37% and c by 0.29%, and the angles too.", "The integral of the spin density's size, which is 0.34 μB per atom, changes by −8.99% when squeezed and by +9.24% when stretched, so d ln m/d ln V is 4.56."]}, "run_times": {"this_property": ["r²SCAN relaxation in a fixed cell, 7 runs (14 atoms, 486 k-points, spin-polarised): from 52 s (2 steps) to 84 s (4 steps) on 16 vCPUs, summing to 7.8 min."]}}